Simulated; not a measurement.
{"material": "amorphous SiO₂/largely crystalline HfO₂ with an oxide layer of 75% Ce and 25% Ac", "family": "dipole layers between amorphous silica and largely crystalline hafnia", "design": {"dopant": "Ac", "codopant": "Ce", "share": 75}, "added_cations_1e14_per_cm2": {"Ac": 1.81, "Ce": 5.44}, "method": "Learned potentials made this structure. NEP89 quenched the two films, and PET-MAD relaxed them, and then, with every mass set to 25 u, melted the middle of the stack at 5000 K, held it at 3200 K for 4.5 ps, cooled it to 1400 K in 9 ps and then to 100 K, and relaxed it. r²SCAN at 500 eV (PAW, Γ point, dipole correction) then relaxed it for up to 12 steps, towards 0.12 eV/Å. Atoms tagged 0 stayed where the potentials put them, and those tagged 2 moved as one body. The undoped stacks' and crystalline oxides' values were calculated beforehand in the DFT code, with the same PAW files. A threshold shift is the vacuum step of a blank, which is the same stack with a layer of HfO₂, less this stack's.", "check_against_measurements": "This method missed its check: for six elements, differences between mean shifts were 0.32 V off, where 0.25 was allowed and predicting no change gives 0.44. That supports a large change's direction, and not its size. The other quantities are unchecked. No measured shift was compared for Ac. No measured shift was compared for Ce.", "limits": "There is no silicon channel, gate metal or fixed charge, and the layer was put at the interface by hand. The potentials have no explicit long-range electrostatics. PET-MAD's energies favour large dipoles more than r²SCAN's do, so it probably exaggerates differences between layers. The slab's free faces can set its gap. The melt's height is fixed by an assumed volume for each oxide, which the added thickness mostly repeats.", "note": "This is one small glass. Its step scatters from glass to glass by 0.6 to 1.2 V, depending on the layer, so only the mean of many is a prediction. A state's shares are as the DFT code divides it among the atoms, and another division would give other shares.", "zero_of_the_shifts": "The blank only adds HfO₂ to HfO₂, which should shift nothing, yet its vacuum step lies 0.26 ± 0.05 V from that of the stack with no layer, for an unknown cause. So the zero of these shifts is unsure by about that much, and those from the blank were mostly more negative than the measured ones.", "threshold_shift_of_all_cells_V": {"mean": -0.595, "standard_error": 0.069, "cells": 121, "mean_from_the_stack_with_no_layer": -0.328}, "r2SCAN": {"vacuum_step_hafnia_less_silica_eV": -1.187, "slab_gap_eV": 0.779, "highest_filled_state_shares": {"Si": 0.0, "O": 0.7, "Hf": 0.01, "Ce": 0.27, "Ac": 0.01}, "lowest_empty_state_shares": {"Si": 0.0, "O": 0.05, "Hf": 0.0, "Ce": 0.95, "Ac": 0.0}, "threshold_shift_V": -0.679, "largest_force_left_eV_per_angstrom": 0.146, "dopants": {"Ac": {"effective_coordination_number": 6.07, "oxygen_bond_angstrom": 2.494, "share_of_its_oxygens_on_Si": 0.23, "share_of_its_oxygens_on_Hf": 0.69}, "Ce": {"effective_coordination_number": 4.61, "oxygen_bond_angstrom": 2.2, "share_of_its_oxygens_on_Si": 0.45, "share_of_its_oxygens_on_Hf": 0.61}}, "Si_O_Si_bridges": 40, "oxygens_on_one_Si": 17, "O_O_bonds": 0}, "structure_from_the_learned_potentials": {"cell_angstrom": [10.5, 10.5, 30.0], "elements": "Si O O O O Si O Si O O O O O O O O Si O O O O Si Si O Si Si Si Si O O O O O O O O O Si O O O Si Si O O O Si O Si Si Si Si O O Si O O O O O O O Si Si O O Si Si O Si O O O O O O O Hf O O O O O O Hf Hf Hf Hf Hf Hf Hf O O Hf Hf Hf Hf Hf Hf Hf Hf Hf Hf O O O O O Hf O O O Hf O O Hf O O O O O O O O O O O O O Hf O O Hf O O O O O Hf O O O O O O O O O Ce Ac O O O Ce O Ac O O O Ce O Ce Ce O Ce O O", "tags": "00000110011001011111111110001000100000011011111001110100100101001111111022111212111212111222212111111221221221112122111222122212221122221112211211111111111111111111111", "positions_angstrom": [[9.438, 1.567, 7.463], [3.667, 6.087, 7.622], [10.252, 8.343, 5.842], [7.912, 2.169, 7.615], [0.241, 3.894, 8.744], [0.846, 6.932, 11.547], [7.407, 4.933, 15.858], [0.986, 3.529, 7.37], [6.335, 0.138, 7.377], [6.743, 5.829, 11.643], [4.809, 2.717, 12.979], [3.45, 8.221, 9.145], [4.907, 9.695, 5.485], [1.195, 1.711, 11.205], [9.073, 8.654, 8.341], [2.622, 3.61, 12.423], [4.037, 4.271, 13.085], [5.663, 4.721, 13.745], [0.867, 5.568, 10.66], [5.957, 0.504, 11.658], [2.291, 7.708, 11.555], [6.244, 7.076, 10.784], [6.912, 5.692, 13.271], [10.217, 7.903, 10.833], [10.148, 4.958, 9.783], [6.342, 1.71, 7.732], [2.511, 9.424, 8.555], [1.383, 8.343, 6.046], [2.304, 4.71, 16.881], [2.467, 2.821, 7.493], [5.47, 8.047, 7.426], [5.261, 2.635, 6.916], [6.938, 7.121, 13.942], [9.355, 0.16, 6.682], [1.267, 4.969, 6.696], [10.402, 2.577, 6.607], [9.43, 6.233, 9.082], [3.481, 10.419, 5.897], [10.253, 1.352, 8.856], [1.661, 10.21, 9.681], [5.483, 6.488, 9.478], [2.72, 5.62, 6.376], [9.668, 7.237, 18.02], [8.022, 2.451, 12.34], [6.134, 1.854, 9.321], [5.086, 7.924, 11.588], [1.34, 2.67, 12.529], [7.583, 8.795, 6.097], [6.082, 9.27, 6.562], [5.026, 1.091, 12.839], [3.724, 7.294, 12.289], [9.073, 7.707, 9.667], [2.229, 6.995, 5.612], [9.625, 0.108, 10.941], [9.071, 9.065, 6.753], [2.196, 9.582, 5.327], [10.492, 3.546, 12.655], [1.453, 8.596, 7.652], [3.56, 4.339, 5.709], [7.571, 7.929, 10.312], [3.37, 10.364, 7.537], [9.021, 4.198, 10.684], [4.518, 7.212, 8.434], [3.714, 2.834, 6.396], [0.543, 6.523, 13.087], [3.616, 0.302, 12.796], [3.574, 4.115, 16.1], [8.958, 3.772, 12.273], [1.343, 1.769, 13.908], [0.439, 0.679, 10.197], [5.863, 0.773, 14.198], [3.457, 1.497, 5.466], [0.272, 9.644, 22.647], [3.776, 1.87, 22.855], [8.077, 7.124, 18.293], [5.034, 4.246, 16.73], [4.515, 1.096, 19.202], [7.275, 0.398, 24.236], [5.615, 1.254, 16.811], [7.271, 9.644, 22.648], [8.018, 4.411, 18.277], [7.568, 1.831, 19.283], [2.065, 5.805, 20.862], [5.523, 6.805, 24.666], [0.038, 5.281, 20.805], [3.774, 0.397, 24.234], [3.712, 0.922, 17.283], [7.307, 7.491, 20.208], [0.224, 9.138, 20.344], [2.023, 8.236, 23.131], [9.024, 2.989, 23.151], [9.022, 4.363, 24.62], [2.025, 1.548, 24.671], [2.106, 5.892, 18.615], [5.524, 8.235, 23.131], [0.466, 2.374, 19.427], [1.423, 9.188, 16.906], [1.127, 2.397, 15.992], [9.084, 4.139, 16.598], [6.387, 5.728, 17.432], [3.661, 2.698, 20.004], [7.273, 5.655, 24.246], [3.773, 5.655, 24.245], [0.205, 6.968, 19.33], [9.023, 6.804, 24.666], [5.522, 9.609, 24.598], [5.346, 3.267, 21.012], [2.021, 4.363, 24.62], [5.524, 2.987, 23.152], [5.46, 7.542, 21.146], [3.605, 7.086, 19.29], [3.636, 4.522, 19.256], [0.273, 5.654, 24.244], [3.551, 7.938, 13.766], [3.771, 4.395, 22.666], [0.274, 0.398, 24.234], [1.936, 2.683, 20.968], [10.146, 8.828, 17.933], [3.336, 9.979, 15.78], [0.272, 4.396, 22.664], [5.523, 4.363, 24.62], [7.274, 4.397, 22.665], [8.614, 5.812, 20.713], [0.274, 1.873, 22.856], [9.026, 9.608, 24.599], [2.022, 6.804, 24.664], [0.913, 0.458, 16.07], [3.774, 7.118, 22.849], [0.272, 7.118, 22.848], [9.024, 8.234, 23.131], [8.995, 8.406, 20.992], [9.55, 3.276, 20.825], [2.025, 2.987, 23.151], [9.024, 1.547, 24.673], [7.273, 7.118, 22.848], [7.275, 1.873, 22.857], [8.163, 2.374, 15.973], [3.239, 2.497, 15.924], [4.159, 5.877, 20.76], [5.526, 1.547, 24.673], [2.024, 9.61, 24.599], [6.081, 5.727, 19.562], [0.034, 0.468, 19.748], [3.769, 9.643, 22.646], [0.976, 8.485, 14.987], [3.899, 5.684, 12.226], [1.969, 8.637, 21.019], [2.677, 9.867, 18.271], [7.429, 3.836, 20.216], [5.695, 8.748, 15.053], [5.485, 7.269, 16.829], [6.634, 9.189, 19.363], [7.539, 9.671, 16.442], [7.651, 1.157, 10.669], [2.288, 2.147, 18.33], [4.2, 9.343, 20.05], [3.326, 4.694, 14.593], [10.251, 2.572, 17.504], [9.96, 6.192, 16.804], [1.187, 6.211, 15.087], [1.94, 7.228, 17.051], [7.557, 0.357, 17.931], [6.38, 2.737, 15.137], [0.642, 4.466, 19.098], [2.075, 9.97, 13.884], [0.19, 4.07, 15.309], [8.32, 4.827, 13.324]]}, "structure_after_r2SCAN": {"cell_angstrom": [10.5, 10.5, 30.0], "elements": "Si O O O O Si O Si O O O O O O O O Si O O O O Si Si O Si Si Si Si O O O O O O O O O Si O O O Si Si O O O Si O Si Si Si Si O O Si O O O O O O O Si Si O O Si Si O Si O O O O O O O Hf O O O O O O Hf Hf Hf Hf Hf Hf Hf O O Hf Hf Hf Hf Hf Hf Hf Hf Hf Hf O O O O O Hf O O O Hf O O Hf O O O O O O O O O O O O O Hf O O Hf O O O O O Hf O O O O O O O O O Ce Ac O O O Ce O Ac O O O Ce O Ce Ce O Ce O O", "tags": "00000110011001011111111110001000100000011011111001110100100101001111111022111212111212111222212111111221221221112122111222122212221122221112211211111111111111111111111", "positions_angstrom": [[9.438, 1.567, 7.463], [3.667, 6.087, 7.622], [10.252, 8.343, 5.842], [7.912, 2.169, 7.615], [0.241, 3.894, 8.744], [0.845, 6.875, 11.58], [7.334, 4.684, 15.935], [0.986, 3.529, 7.37], [6.335, 0.138, 7.377], [6.698, 5.657, 11.606], [4.777, 2.611, 13.004], [3.45, 8.221, 9.145], [4.907, 9.695, 5.485], [1.066, 1.566, 11.31], [9.073, 8.654, 8.341], [2.537, 3.428, 12.572], [3.963, 4.147, 13.154], [5.561, 4.631, 13.785], [0.888, 5.531, 10.672], [5.81, 0.389, 11.622], [2.296, 7.631, 11.573], [6.245, 6.959, 10.802], [6.864, 5.468, 13.237], [10.207, 7.843, 10.876], [10.156, 4.956, 9.789], [6.342, 1.71, 7.732], [2.511, 9.424, 8.555], [1.383, 8.343, 6.046], [2.19, 4.367, 16.96], [2.467, 2.821, 7.493], [5.47, 8.047, 7.426], [5.261, 2.635, 6.916], [7.072, 6.884, 13.897], [9.355, 0.16, 6.682], [1.267, 4.969, 6.696], [10.402, 2.577, 6.607], [9.43, 6.233, 9.082], [3.481, 10.419, 5.897], [10.253, 1.352, 8.856], [1.661, 10.206, 9.673], [5.483, 6.465, 9.464], [2.72, 5.62, 6.376], [9.557, 6.903, 18.167], [8.11, 2.18, 12.03], [6.126, 1.793, 9.32], [5.09, 7.766, 11.656], [1.25, 2.484, 12.658], [7.583, 8.795, 6.097], [6.082, 9.27, 6.562], [4.933, 0.987, 12.836], [3.697, 7.159, 12.322], [9.079, 7.696, 9.682], [2.229, 6.995, 5.612], [9.568, -0.089, 10.782], [9.071, 9.065, 6.753], [2.196, 9.582, 5.327], [10.422, 3.394, 12.739], [1.453, 8.596, 7.652], [3.56, 4.339, 5.709], [7.566, 7.866, 10.354], [3.37, 10.364, 7.537], [9.05, 4.222, 10.71], [4.518, 7.212, 8.434], [3.714, 2.834, 6.396], [0.549, 6.472, 13.132], [3.495, 0.257, 12.774], [3.514, 3.911, 16.163], [8.927, 3.564, 12.196], [1.24, 1.583, 14.046], [0.396, 0.61, 10.183], [5.807, 0.625, 14.159], [3.457, 1.497, 5.466], [0.161, 9.231, 22.763], [3.665, 1.457, 22.971], [7.981, 6.788, 18.459], [4.946, 4.08, 16.83], [4.44, 0.755, 19.19], [7.164, -0.016, 24.352], [5.559, 1.06, 16.851], [7.16, 9.23, 22.764], [7.951, 4.084, 18.344], [7.56, 1.528, 19.476], [1.957, 5.415, 20.973], [5.412, 6.391, 24.782], [-0.072, 4.887, 20.92], [3.663, -0.017, 24.35], [3.608, 0.617, 17.27], [7.186, 7.1, 20.372], [0.109, 8.781, 20.537], [1.912, 7.822, 23.247], [8.913, 2.575, 23.267], [8.91, 3.949, 24.736], [1.913, 1.134, 24.787], [1.995, 5.548, 18.721], [5.412, 7.821, 23.247], [0.37, 2.023, 19.5], [1.229, 8.868, 17.083], [1.138, 2.235, 16.116], [8.981, 3.84, 16.668], [6.333, 5.495, 17.522], [3.571, 2.341, 20.036], [7.161, 5.241, 24.362], [3.662, 5.242, 24.361], [0.103, 6.606, 19.451], [8.911, 6.39, 24.782], [5.411, 9.196, 24.714], [5.227, 2.863, 21.106], [1.91, 3.949, 24.736], [5.413, 2.573, 23.268], [5.328, 7.174, 21.268], [3.484, 6.728, 19.404], [3.529, 4.177, 19.35], [0.162, 5.24, 24.36], [3.552, 7.803, 13.798], [3.66, 3.981, 22.782], [0.163, -0.016, 24.35], [1.859, 2.256, 21.03], [10.014, 8.503, 18.1], [3.612, 9.801, 15.649], [0.161, 3.982, 22.781], [5.412, 3.949, 24.736], [7.162, 3.983, 22.781], [8.514, 5.435, 20.846], [0.162, 1.46, 22.972], [8.915, 9.194, 24.715], [1.911, 6.39, 24.78], [1.333, 0.241, 16.267], [3.662, 6.705, 22.965], [0.161, 6.704, 22.964], [8.912, 7.82, 23.247], [8.873, 8.038, 21.123], [9.497, 2.901, 20.9], [1.914, 2.573, 23.267], [8.913, 1.133, 24.789], [7.162, 6.704, 22.964], [7.164, 1.459, 22.973], [8.117, 2.169, 15.874], [3.272, 2.294, 15.933], [4.04, 5.518, 20.865], [5.415, 1.134, 24.789], [1.913, 9.196, 24.716], [5.975, 5.379, 19.657], [0.083, 0.077, 19.792], [3.657, 9.23, 22.762], [0.934, 8.272, 15.172], [3.781, 5.543, 12.264], [1.853, 8.234, 21.129], [2.738, 9.46, 18.186], [7.317, 3.461, 20.297], [5.842, 8.543, 15.024], [5.532, 7.047, 16.852], [6.524, 8.809, 19.519], [7.581, 9.446, 16.518], [7.54, 0.783, 10.575], [2.212, 1.869, 18.348], [4.069, 9.018, 20.162], [3.263, 4.567, 14.689], [10.183, 2.231, 17.53], [9.856, 5.934, 16.896], [1.051, 5.994, 15.163], [1.81, 6.919, 17.16], [7.278, -0.022, 18.114], [6.262, 2.529, 15.231], [0.546, 4.111, 19.184], [2.21, 9.775, 14.081], [0.149, 3.896, 15.41], [8.153, 4.453, 13.304]]}, "run_times": ["melt and quench of 2 cells with the learned potential PET-MAD, 64 runs (167 atoms): 2,176 to 5,663 s each on 4 vCPUs (AMD EPYC, Intel Xeon).", "r²SCAN relaxation, 126 runs (167 atoms): 623 to 8,731 s each on 16 vCPUs (AMD EPYC, Intel Xeon).", "HSE06 single point, 4 runs (167 atoms): 1,169 to 1,828 s each on 16 vCPUs (AMD EPYC, Intel Xeon).", "r²SCAN relaxation, with no result as it passed its time limit: 21,604 s on 16 vCPUs (Intel Xeon)."]}